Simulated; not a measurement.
{"defect": "interstitial O", "place": "4.5 Å into the amorphous La₂O₃ from interface 2, amorphous La₂O₃ over amorphous SiO₂", "stack": "amorphous La₂O₃ on amorphous SiO₂", "series": ["interstitial O in a stack of amorphous La₂O₃ on amorphous SiO₂, by its depth at interface 2, amorphous La₂O₃ over amorphous SiO₂"], "model": "The clean cell has 195 atoms and is 11.0 × 11.0 Å in the plane. It repeats 13 Å of amorphous La₂O₃ and 13 Å of amorphous SiO₂, with no vacuum. The periodic stack has 13 Å of amorphous La₂O₃ and 13 Å of amorphous SiO₂, with two abrupt interfaces and no hydrogen. Both glasses were melted and quenched together, with walls to keep their cations from mixing, on the learned potential NEP89, and then annealed on the learned potential PET-MAD, while a restraint kept the layers from polarising along the normal. This one was chosen from 8 that r²SCAN relaxed, by their energies, gaps, built-in fields and odd coordinations. r²SCAN aged it by keeping whichever of 280 local disturbances lowered it, and relaxed its atoms and its period at a fixed area. It is one model of many possible local structures.", "method": "Plane-wave PAW DFT in our DFT code, with waves that fade out about a cutoff of 510 eV and end at 561, the one k-point (¼, ¼, ¼) and 0.01 eV of Gaussian smearing. The meta-GGA r²SCAN and the screened hybrid HSE06 each relaxed all the atoms, at a fixed lattice. The learned potential PET-MAD, which knows no charge, relaxed 74 starts near this site and proposed 24 forms. Rough neutral single points, and then the relaxed states' orbitals, suggested which charges could be stable with the Fermi level between about -1.5 and 5.4 eV on HSE06's scale below. No charge past ±4 was tried, nor past ±2 in a cell that differs from the clean one only by an O atom or an added H. r²SCAN relaxed the likeliest forms, and some that were built by rule, with the charge +2, +1, 0, −1 or −2. In each charge that it held, it also relaxed any new form among the lowest two that another learned potential found from those forms and 32 or more distortions. That search had two rounds, whose starts and forms are counted together, repeats included. The second had more and other distortions, and handed up to twice as many forms to r²SCAN. Where the added atom had taken a like atom's site, the atoms were numbered anew so that the interstitial comes last, if that centred the model of the images better or let a lower form at the same place count. HSE06 relaxed the lowest of them and further starts, with the charge +2, +1, 0, −1 or −2. Each charge's lowest state was then solved again, in every functional, with a free spin and a search for lower electronic states. A charge counts only if it stays at the defect. Its periodic images are removed by this study's own solution of Komsa and Pasquarello's model, with a Gaussian charge and a fitted dipole between layers of calculated permittivity, lined up at the far atoms. As a check, HSE06 relaxed each state again in a cell of twice the area, without that search. A layer's band edges are calculated apart, in the same functional on a k-mesh, and lined up by the potential at its inner atoms. They are the bulk material's, and lack a thin layer's confinement, though a monolayer's are those of the lone sheet. A crystal's have r²SCAN's shift from spin–orbit coupling, which nothing else has, and a glass's lie in the tails of its bands. No energy has vibrations or temperature.", "known_errors": "Against 10 measured levels of dangling bonds at Si and SiC under SiO₂, HSE06 was 0.58 eV off on average (28% of the gap). That failed our check, as it did no better between like cases than predicting no change. On Si its +1/0 levels were on average 0.31 eV too low (28%), and its 0/−1 levels 0.13 eV too high (12%). On SiC those of a C adatom over a second-layer C, which may not be the measured centre, were 2.01 eV too high (62%). Against 46 measured levels of main-group defects in bulk crystals, placed in the middle of such stacks' channels, HSE06 gave a value for 43, and was 0.13 eV off on average (7% of the gap). That missed our marks, but beat predicting no change between like cases. Against 24 measured levels of transition metals placed likewise, HSE06 was 0.18 eV off on average (13% of the gap). That passed our check. Against 9 measured levels in insulators, which are less surely assigned, HSE06 gave a value for 7, and was 0.54 eV off on average (8% of the insulator's calculated gap), mostly too low. That missed our marks, but beat predicting no change between like cases. Against 36 measured valence offsets at insulators, HSE06 was 0.73 eV off on average (36% of their size), mostly too low. That missed our marks, but beat predicting no change between like cases. HSE06's isotropic hyperfine couplings were a median of 22% from 9 measured ones. That missed our marks, but beat predicting no change between like cases. A 4×4 k-mesh moved r²SCAN's formation energies of seven defects by up to 0.03 eV (about 1%) in a stack on Si that is 12 Å wide, and a Si vacancy's by 0.18 eV (about 5%) in one of 11 Å. The search for forms had one round unless the method says two, and it can miss a lower one, above all in a glass. After one round, a harder search put some charge over 0.1 eV lower in r²SCAN in 18 of 70 random defects, by 0.55 eV on average (19% of those formation energies) and up to 1.3. After two, a third round did so in 8 of 50 others, by 0.47 eV on average (23% of those formation energies) and up to 1.0. A state with fewer than two unpaired electrons had our DFT code's light search for lower electronic states, and its standard one lowered none of 180 such states. In 139 defects, VASP's r²SCAN levels on the same structures differed by 0.02 eV on average (0.8% of the first layer's HSE06 gap).", "notes": ["In charge 0 and −2 the atoms ended in different forms in HSE06 and r²SCAN, so part of their difference is one of structure.", "In HSE06's charge −2 the stack has rebonded well beyond the defect, and an atom over 5 Å away has moved by over 1 Å. Its energy and levels include that rearrangement.", "In HSE06's charge +2 two separate pairs of anions have bonded to each other (O73–O81 and O193–O196). A neutral interstitial makes one such peroxide, and the second takes the two holes. A level that makes it may be the stack's own, and the search reaches it beside only some defects.", "In HSE06's charge +1 and 0 the added atom has pushed one of the stack's own over 2 Å away. The place given is the added atom's, and the trap may lie several Å from it.", "In HSE06's charge +1, 0 and −2 the atoms that have moved or rebonded reach nearly or right across the cell, so that form may need its own periodic images. A cell of twice the area gave no check of it.", "A level within about 1 eV of an edge of amorphous La₂O₃ may be that of a carrier which the glass traps by itself, beside the defect.", "In charge +2 it lies 1.2 Å into the amorphous La₂O₃ from interface 2, amorphous La₂O₃ over amorphous SiO₂.", "In charge −1 it lies 1.1 Å into the amorphous La₂O₃ from interface 2, amorphous La₂O₃ over amorphous SiO₂.", "In charge −2 it lies 1.1 Å into the amorphous La₂O₃ from interface 2, amorphous La₂O₃ over amorphous SiO₂.", "In the cell of twice the area, the stack rearranged far from the defect in charge +2 and −1, so that gives no check.", "In HSE06 the added atom has passed the defect on, so that in every charge the interstitial lies 6 to 8 Å from where it was put."], "conventions": "Edges, levels and orbitals count from each functional's own valence edge of amorphous La₂O₃, where that layer comes nearest to the defect. A formation energy has the Fermi level there, and exchanges atoms with O₂ molecules. Atoms keep their numbers in the clean stack. The near atoms' places count from the defect's centre, with z across the layers. Each is at its periodic image nearest that, so a bond may cross the cell's edge. An IAO charge is an atom's charge in our DFT code's intrinsic atomic orbitals. A distortion includes any shift of whole layers against each other, which so small a cell can exaggerate.", "band_edges_eV": {"HSE06": {"amorphous La₂O₃": {"valence": 0.0, "conduction": 4.72}, "amorphous SiO₂": {"valence": -2.08, "conduction": 5.39}}, "HISS": {"amorphous La₂O₃": {"valence": 0.0, "conduction": 5.35}, "amorphous SiO₂": {"valence": -2.38, "conduction": 6.16}}, "TASK": {"amorphous La₂O₃": {"valence": 0.0, "conduction": 4.85}, "amorphous SiO₂": {"valence": -2.15, "conduction": 6.34}}, "r²SCAN": {"amorphous La₂O₃": {"valence": 0.0, "conduction": 3.73}, "amorphous SiO₂": {"valence": -1.97, "conduction": 4.4}}}, "lowest held charges as the Fermi level rises through the gap of amorphous La₂O₃": {"HSE06": ["+2", "0", "−2"], "HISS": ["+2", "0", "−2"], "TASK": ["+2", "0", "−2"], "r²SCAN": ["+2", "0", "−2"]}, "charge_transition_levels": [{"charges": "+2/+1", "eV": {"HSE06": 1.53, "HISS": 1.93, "TASK": 0.78, "r²SCAN": 0.54}, "against amorphous La₂O₃": {"in the gap": ["HSE06", "HISS", "TASK", "r²SCAN"]}, "in_HSE06": {"both_charges_can_be_the_lowest": false, "mass_weighted_distortion_angstrom_root_u": 30.3, "note": "The two charges differ in their bonds, so the distortion and any relaxation energy include that rebonding, which may have a barrier.", "from the edges of amorphous La₂O₃, eV": {"over_valence": 1.53, "under_conduction": 3.19}, "from the edges of amorphous SiO₂, eV": {"over_valence": 3.61, "under_conduction": 3.86}}}, {"charges": "+2/0", "eV": {"HSE06": 1.06, "HISS": 1.45, "TASK": 0.39, "r²SCAN": 0.27}, "against amorphous La₂O₃": {"in the gap": ["HSE06", "HISS", "TASK", "r²SCAN"]}, "in_HSE06": {"both_charges_can_be_the_lowest": true, "mass_weighted_distortion_angstrom_root_u": 31.7, "note": "The two charges differ in their bonds, so the distortion and any relaxation energy include that rebonding, which may have a barrier.", "from the edges of amorphous La₂O₃, eV": {"over_valence": 1.06, "under_conduction": 3.67}, "from the edges of amorphous SiO₂, eV": {"over_valence": 3.14, "under_conduction": 4.33}}}, {"charges": "+1/0", "eV": {"HSE06": 0.58, "HISS": 0.97, "TASK": 0.01, "r²SCAN": 0.01}, "against amorphous La₂O₃": {"in the gap": ["HSE06", "HISS", "TASK", "r²SCAN"]}, "in_HSE06": {"both_charges_can_be_the_lowest": false, "mass_weighted_distortion_angstrom_root_u": 6.7, "note": "The two charges differ in their bonds, so the distortion and any relaxation energy include that rebonding, which may have a barrier.", "from the edges of amorphous La₂O₃, eV": {"over_valence": 0.58, "under_conduction": 4.14}, "from the edges of amorphous SiO₂, eV": {"over_valence": 2.67, "under_conduction": 4.81}}}, {"charges": "0/−1", "eV": {"HSE06": 2.19, "HISS": 2.8, "TASK": 0.79, "r²SCAN": 1.22}, "against amorphous La₂O₃": {"in the gap": ["HSE06", "HISS", "TASK", "r²SCAN"]}, "in_HSE06": {"both_charges_can_be_the_lowest": false, "mass_weighted_distortion_angstrom_root_u": 20.7, "note": "The two charges differ in their bonds, so the distortion and any relaxation energy include that rebonding, which may have a barrier.", "from the edges of amorphous La₂O₃, eV": {"over_valence": 2.19, "under_conduction": 2.53}, "from the edges of amorphous SiO₂, eV": {"over_valence": 4.28, "under_conduction": 3.2}}}, {"charges": "0/−2", "eV": {"HSE06": 1.47, "HISS": 1.98, "TASK": 0.58, "r²SCAN": 0.74}, "against amorphous La₂O₃": {"in the gap": ["HSE06", "HISS", "TASK", "r²SCAN"]}, "in_HSE06": {"both_charges_can_be_the_lowest": true, "mass_weighted_distortion_angstrom_root_u": 41.4, "note": "The two charges differ in their bonds, so the distortion and any relaxation energy include that rebonding, which may have a barrier.", "note_on_the_distortion": "Its largest move is O89's, about 6 Å from the defect, and may be a rearrangement of the stack's own. The atoms within 5 Å of the defect give 27.8 Å√u.", "from the edges of amorphous La₂O₃, eV": {"over_valence": 1.47, "under_conduction": 3.25}, "from the edges of amorphous SiO₂, eV": {"over_valence": 3.56, "under_conduction": 3.91}}}, {"charges": "−1/−2", "eV": {"HSE06": 0.76, "HISS": 1.17, "TASK": 0.37, "r²SCAN": 0.26}, "against amorphous La₂O₃": {"in the gap": ["HSE06", "HISS", "TASK", "r²SCAN"]}, "in_HSE06": {"both_charges_can_be_the_lowest": false, "mass_weighted_distortion_angstrom_root_u": 28.8, "note": "The two charges differ in their bonds, so the distortion and any relaxation energy include that rebonding, which may have a barrier.", "note_on_the_distortion": "Its largest move is O89's, about 8 Å from the defect, and may be a rearrangement of the stack's own. The atoms within 5 Å of the defect give 13.8 Å√u.", "from the edges of amorphous La₂O₃, eV": {"over_valence": 0.76, "under_conduction": 3.97}, "from the edges of amorphous SiO₂, eV": {"over_valence": 2.84, "under_conduction": 4.63}, "at the fixed atoms of charge −1": {"vertical_level_eV": 2.86, "relaxation_energy_eV": 2.1}}}], "U = E(q+1) + E(q−1) − 2E(q), in eV, by q": {"+1": {"HSE06": -0.95, "HISS": -0.96, "r²SCAN": -0.53}, "0": {"HSE06": 1.61, "HISS": 1.82, "TASK": 0.78, "r²SCAN": 1.21}, "−1": {"HSE06": -1.43, "TASK": -0.42, "r²SCAN": -0.96}}, "charge_states": [{"charge": "+2", "formation_energy_eV": {"HSE06": -2.41, "HISS": -3.37}, "in_HSE06": {"net_spin_moment_mu_B": 0, "atoms": [{"atom": "O196", "bonds_angstrom": {"O193": 1.449, "La9": 2.384, "La33": 2.497, "La21": 2.602}, "bond_angles_degrees": [75.7, 76.4, 97.4, 106.9, 152.0, 153.8], "iao_charge": -0.38}, {"atom": "La11", "bonds_angstrom": {"O132": 2.243, "O88": 2.282, "O168": 2.296, "O184": 2.317, "O58": 2.909}, "iao_charge": 1.02, "iao_charge_in_the_clean_stack": 1.02}, {"atom": "O73", "bonds_angstrom": {"O81": 1.471, "La33": 2.415, "La23": 2.487, "La20": 2.979}, "bond_angles_degrees": [77.9, 78.3, 104.5, 105.6, 126.2, 144.7], "iao_charge": -0.41, "iao_charge_in_the_clean_stack": -0.68}], "new_bonds_angstrom": {"La9–O196": 2.38, "La21–O196": 2.6, "La33–O170": 3.07, "La33–O196": 2.5, "O73–O81": 1.47, "O193–O196": 1.45}, "broken_bonds_angstrom": {"La11–O73": 3.55}, "largest_move_of_a_host_atom_angstrom": {"beyond": 0.31}, "included_correction_for_periodic_images_eV": -0.07, "near_atoms_angstrom": {"O81": [-0.19, -0.19, -0.1], "O73": [0.78, -0.85, 0.79], "La23": [1.47, 1.67], "La33": [2.01, -0.76, -1.29], "O41": [2.41, 1.75, -0.03], "La10": [-1.33, -2.55, -1.01], "La14": [-2.07, -1.32], "O79": [-1.02, 2.73, 1.05], "O178": [-1.72, -2.37, 1.49], "O196": [0.78, -0.13, -3.37], "O75": [0.92, -2.75, -2.01], "O56": [-3.08, -1.02, -1.41], "La8": [-3.29, -0.54, 1.2], "O193": [1.54, 1.06, -3.03], "O146": [0.43, 0.01, 3.64], "O139": [-0.45, 3.53, -1.6], "O66": [-3.61, 1.62, 0.31], "La20": [0.13, -2.54, 3.16], "O58": [3.38, -2.72, -0.26], "O88": [2.56, -2.63, 2.87], "La11": [4.08, -1.12, 2.07], "La21": [0.49, -2.53, -4.33], "O184": [4.06, 1.01, 2.97], "La9": [0.27, 1.39, -5.13], "O132": [-5.45, -0.45, 0.51], "O168": [-5.13, -2.13, 3.09]}}, "higher_forms_without_the_electronic_search": {"HSE06": [{"eV_higher": 0.19, "net_spin_moment_mu_B": 0, "new_bonds_angstrom": {"La9–O196": 2.4, "La11–O41": 2.54, "La13–O76": 2.6, "La13–O176": 2.93, "La14–O196": 2.93, "La21–O196": 2.99, "La31–O89": 3.12, "La32–O51": 2.94, "La33–O170": 2.73, "La33–O196": 2.47, "La34–O62": 2.45, "O73–O81": 1.45, "O193–O196": 1.46}, "broken_bonds_angstrom": {"La10–O81": 3.27, "La11–O168": 3.67, "La12–O62": 3.48, "La13–O41": 3.45, "La14–O76": 3.55, "La30–O51": 3.17, "La33–O41": 3.36, "La34–O126": 3.54}}, {"eV_higher": 2.97, "net_spin_moment_mu_B": 0, "new_bonds_angstrom": {"La6–O176": 2.87, "La8–O81": 2.62, "La9–O49": 2.77, "La19–O168": 2.65, "La32–O86": 2.56, "La32–O194": 2.93, "La34–O62": 2.61, "O160–O196": 1.46, "O188–O196": 1.39}, "broken_bonds_angstrom": {"La6–O188": 3.28, "La8–O168": 3.49, "La8–O195": 3.83, "La10–O195": 4.06, "La16–O87": 3.3, "La27–O55": 3.37, "La29–O194": 3.31, "La30–O51": 3.22, "La30–O176": 3.47, "La32–O188": 3.37}}], "r²SCAN": [{"eV_higher": 0.11, "net_spin_moment_mu_B": 0, "new_bonds_angstrom": {"La9–O196": 2.45, "La11–O41": 2.57, "La13–O76": 2.64, "La13–O176": 2.87, "La14–O196": 2.94, "La21–O196": 2.9, "La31–O89": 3.02, "La32–O51": 3.04, "La33–O170": 2.78, "La33–O196": 2.5, "O73–O81": 1.48, "O193–O196": 1.49}, "broken_bonds_angstrom": {"La11–O168": 3.54, "La12–O62": 3.31, "La13–O41": 3.49, "La14–O76": 3.57, "La26–O193": 3.18, "La34–O126": 3.54}}]}}, {"charge": "+1", "formation_energy_eV": {"HISS": -1.44, "r²SCAN": -0.57}, "in_HSE06": {"net_spin_moment_mu_B": 1, "atoms": [{"atom": "O196", "bonds_angstrom": {"O73": 1.441, "La14": 2.385, "La33": 2.548, "La23": 2.662}, "bond_angles_degrees": [71.9, 73.5, 99.9, 107.0, 116.3, 171.3], "iao_charge": -0.41}, {"atom": "O81", "bonds_angstrom": {"La9": 2.409, "La33": 2.461, "La21": 2.667, "La14": 2.868}, "bond_angles_degrees": [92.9, 95.3, 95.9, 104.8, 122.2, 149.1], "iao_charge": -0.5, "iao_charge_in_the_clean_stack": -0.73}, {"atom": "O193", "bonds_angstrom": {"La9": 2.361, "La2": 2.389, "La33": 2.544, "La26": 2.597}, "bond_angles_degrees": [90.7, 96.1, 105.2, 107.1, 120.7, 127.3], "iao_charge": -0.63, "iao_charge_in_the_clean_stack": -0.72}, {"atom": "La10", "bonds_angstrom": {"O56": 2.298, "O86": 2.323, "O87": 2.342, "O75": 2.563, "O178": 2.689, "O195": 2.763}, "iao_charge": 1.13, "iao_charge_in_the_clean_stack": 1.1}, {"atom": "La11", "bonds_angstrom": {"O132": 2.197, "O184": 2.3, "O88": 2.41, "O41": 2.511, "O73": 2.655, "O58": 2.954, "O128": 3.084}, "iao_charge": 1.06, "iao_charge_in_the_clean_stack": 1.02}, {"atom": "O168", "bonds_angstrom": {"La12": 2.285, "La3": 2.389, "La8": 2.583}, "bond_angles_degrees": [84.9, 110.9, 156.2], "iao_charge": -0.76}, {"atom": "La12", "bonds_angstrom": {"O168": 2.285, "O88": 2.39, "O167": 2.469, "O134": 2.526, "O74": 2.542}, "iao_charge": 1.19}, {"atom": "O62", "bonds_angstrom": {"La15": 2.339, "La34": 2.45, "La24": 2.486}, "bond_angles_degrees": [103.8, 106.4, 109.3], "iao_charge": -0.79, "iao_charge_in_the_clean_stack": -0.8}], "new_bonds_angstrom": {"La9–O81": 2.41, "La11–O41": 2.51, "La11–O128": 3.08, "La13–O76": 2.58, "La13–O176": 2.89, "La14–O196": 2.38, "La21–O81": 2.67, "La23–O196": 2.66, "La31–O89": 3.09, "La32–O51": 2.85, "La33–O170": 2.68, "La33–O196": 2.55, "La34–O62": 2.45, "O73–O196": 1.44}, "broken_bonds_angstrom": {"La10–O81": 3.56, "La11–O168": 3.74, "La12–O62": 3.52, "La13–O41": 3.45, "La14–O76": 3.59, "La23–O81": 5.44, "La30–O51": 3.22, "La32–O159": 3.44, "La33–O41": 3.41, "La34–O126": 3.53}, "largest_move_of_a_host_atom_angstrom": {"within 5 Å": 2.74, "beyond": 0.87}, "hirshfeld_spins": {"O81": 0.65, "O193": 0.27}, "hyperfine_couplings_MHz": [{"atom": "O81", "isotope": "O-17", "isotropic": -49.4, "principal_values": [-263.9, 56.8, 58.8]}, {"atom": "O193", "isotope": "O-17", "isotropic": -57.3, "principal_values": [-151.2, -10.7, -10.1]}, {"atom": "La2", "isotope": "La-139", "isotropic": 27.7, "principal_values": [19.8, 20.1, 43.2]}, {"atom": "La26", "isotope": "La-139", "isotropic": 14.6, "principal_values": [11.6, 12.2, 20.1]}], "localised_orbitals": [{"eV": 2.09, "spin": "down", "filling": 0.0, "share_on_the_near_atoms": 0.85, "largest_shares": {"O81": 0.58, "O193": 0.24}}], "included_correction_for_periodic_images_eV": 0.01, "near_atoms_angstrom": {"O196": [0.0, -0.08, 0.04], "O73": [1.0, 0.81], "La14": [-1.43, 1.36, -1.21], "La33": [1.81, -0.89, -1.56], "La23": [0.78, 1.6, 1.95], "O81": [-0.04, -0.31, -3.07], "O41": [2.55, 1.74, 0.49], "O79": [-0.81, 2.88, 1.13], "O178": [-1.65, -2.38], "La10": [-1.66, -2.74, -1.04], "O66": [-3.16, 1.41, 0.25], "O193": [1.6, 1.26, -2.89], "O75": [0.69, -2.94, -2.03], "O56": [-3.17, -1.09, -1.56], "O139": [-0.38, 3.4, -1.57], "La8": [-3.41, -0.73, 1.44], "O146": [0.56, 0.02, 3.75], "La11": [3.56, -0.37, 1.38], "La2": [2.09, 3.01, -1.34], "O58": [3.26, -2.66, -0.47], "O128": [4.0, 0.04, -1.65], "O88": [2.87, -2.29, 2.66], "O86": [-1.74, -2.7, -3.36], "La9": [0.18, 1.38, -4.78], "La21": [0.13, -2.63, -4.38], "O195": [-4.06, -3.26, 0.23], "O184": [4.14, 1.07, 3.07], "O132": [-5.43, -0.38, 0.49], "O87": [-1.99, -5.05, -1.22], "La26": [4.02, 0.99, -3.78], "La3": [-3.15, -3.85, 2.68], "O168": [-4.68, -2.09, 3.22], "La12": [4.48, -2.92, 4.31], "O74": [4.35, -0.65, 5.46], "O134": [4.31, -5.01, 2.91], "La34": [-3.34, 6.41], "La24": [-3.22, 4.05, 5.89], "O167": [4.09, -3.24, 6.72], "O62": [-3.97, -4.59, 6.07], "La15": [-5.22, -4.33, 8.03]}}, "higher_forms_without_the_electronic_search": {"HSE06": [{"eV_higher": 1.1, "net_spin_moment_mu_B": 1, "new_bonds_angstrom": {"La8–O81": 2.62, "La9–O49": 2.94, "La19–O168": 2.61, "La32–O86": 2.63, "La34–O62": 2.62, "O188–O196": 1.32}, "broken_bonds_angstrom": {"La8–O168": 3.49, "La8–O195": 3.68, "La9–O83": 3.23, "La10–O195": 3.87, "La19–O177": 3.19, "La30–O51": 3.25, "La32–O188": 3.55}}, {"eV_higher": 1.29, "net_spin_moment_mu_B": 1, "new_bonds_angstrom": {"La6–O196": 2.51, "La13–O188": 2.73, "La14–O188": 2.69, "La32–O196": 2.66, "Si108–O196": 1.56, "O176–O188": 1.41}, "broken_bonds_angstrom": {"La6–O188": 3.9, "La32–O188": 4.72, "Si108–O188": 2.62}}], "r²SCAN": [{"eV_higher": 0.22, "net_spin_moment_mu_B": 1, "new_bonds_angstrom": {"La9–O196": 2.4, "La14–O56": 2.92, "La21–O196": 2.63, "La33–O196": 2.55, "O193–O196": 1.48}}, {"eV_higher": 1.36, "net_spin_moment_mu_B": 1, "new_bonds_angstrom": {"La6–O196": 2.54, "La13–O188": 2.74, "La14–O188": 2.7, "La32–O196": 2.66, "Si108–O196": 1.56, "O176–O188": 1.42}, "broken_bonds_angstrom": {"La6–O188": 3.84, "La32–O188": 4.72, "Si108–O188": 2.64}}, {"eV_higher": 1.45, "net_spin_moment_mu_B": 1, "new_bonds_angstrom": {"La8–O81": 2.67, "La32–O86": 2.66, "O188–O196": 1.35}, "broken_bonds_angstrom": {"La8–O168": 3.41, "La8–O195": 3.65, "La9–O83": 3.15, "La20–O73": 3.39, "La30–O51": 3.21, "La32–O188": 3.45}}]}}, {"charge": "0", "formation_energy_eV": {"HSE06": -0.3, "HISS": -0.46, "r²SCAN": -0.56}, "in_HSE06": {"net_spin_moment_mu_B": 0, "atoms": [{"atom": "O196", "bonds_angstrom": {"O73": 1.437, "La14": 2.353, "La33": 2.563, "La23": 2.638}, "bond_angles_degrees": [72.0, 74.8, 102.7, 108.5, 117.6, 174.6], "iao_charge": -0.4}, {"atom": "La10", "bonds_angstrom": {"O86": 2.291, "O56": 2.329, "O87": 2.358, "O75": 2.501, "O178": 2.713, "O195": 2.746}, "iao_charge": 1.12, "iao_charge_in_the_clean_stack": 1.1}, {"atom": "O81", "bonds_angstrom": {"La9": 2.321, "La21": 2.389, "La33": 2.403, "La14": 2.833}, "bond_angles_degrees": [92.8, 94.0, 97.9, 111.2, 112.0, 146.5], "iao_charge": -0.71, "iao_charge_in_the_clean_stack": -0.73}, {"atom": "La11", "bonds_angstrom": {"O132": 2.207, "O184": 2.341, "O88": 2.437, "O41": 2.5, "O73": 2.627, "O58": 2.836, "O128": 3.002}, "iao_charge": 1.07, "iao_charge_in_the_clean_stack": 1.02}, {"atom": "O168", "bonds_angstrom": {"La12": 2.275, "La3": 2.385, "La8": 2.65}, "bond_angles_degrees": [83.4, 110.8, 156.4], "iao_charge": -0.76}, {"atom": "La12", "bonds_angstrom": {"O168": 2.275, "O88": 2.379, "O167": 2.49, "O134": 2.522, "O74": 2.526}, "iao_charge": 1.17}, {"atom": "O62", "bonds_angstrom": {"La15": 2.321, "La34": 2.45, "La24": 2.498}, "bond_angles_degrees": [103.6, 107.2, 108.9], "iao_charge": -0.79, "iao_charge_in_the_clean_stack": -0.8}, {"atom": "La13", "bonds_angstrom": {"O55": 2.36, "O66": 2.435, "O39": 2.449, "O76": 2.556, "O132": 2.592, "O128": 2.698, "O176": 2.932}, "iao_charge": 1.18, "iao_charge_in_the_clean_stack": 1.2}], "new_bonds_angstrom": {"La9–O81": 2.32, "La11–O41": 2.5, "La11–O128": 3.0, "La13–O76": 2.56, "La13–O176": 2.93, "La14–O56": 2.53, "La14–O196": 2.35, "La21–O81": 2.39, "La23–O196": 2.64, "La31–O89": 3.12, "La32–O51": 2.8, "La33–O170": 2.64, "La33–O196": 2.56, "La34–O62": 2.45, "O73–O196": 1.44}, "broken_bonds_angstrom": {"La10–O81": 3.49, "La11–O168": 3.76, "La12–O62": 3.54, "La13–O41": 3.41, "La14–O76": 3.66, "La14–O79": 3.63, "La23–O81": 5.59, "La30–O51": 3.25, "La32–O159": 3.54, "La33–O41": 3.5, "La34–O126": 3.51}, "largest_move_of_a_host_atom_angstrom": {"within 5 Å": 2.87, "beyond": 0.87}, "included_correction_for_periodic_images_eV": 0.0, "near_atoms_angstrom": {"O196": [0.0, 0.0, 0.0], "O73": [1.01, -0.72, 0.72], "La14": [-1.54, 1.14, -1.36], "La33": [1.76, -0.8, -1.69], "La23": [0.79, 1.64, 1.91], "O41": [2.59, 1.81, 0.49], "O81": [-0.09, -0.47, -3.19], "O178": [-1.64, -2.34, 1.64], "La10": [-2.75, -1.04], "O66": [-3.1, 1.48, 0.28], "O56": [-3.0, -0.93, -1.51], "O79": [-0.72, 3.15, 1.54], "O139": [-0.41, 3.28, -1.43], "O75": [0.68, -2.94, -1.99], "La8": [-3.38, -0.68, 1.39], "O193": [1.83, 1.42, -2.95], "O146": [0.55, 0.06, 3.72], "La11": [3.55, -0.36, 1.3], "O58": [3.27, -2.58, -0.44], "O128": [4.02, 0.04, -1.64], "O88": [2.85, -2.26, 2.66], "O86": [-1.86, -2.83, -3.32], "La9": [0.27, 1.3, -4.64], "La21": [0.04, -2.56, -4.33], "O195": [-4.04, -3.19, 0.2], "O184": [4.14, 1.07, 3.06], "O132": [-5.4, -0.34, 0.48], "O87": [-2.0, -5.08, -1.2], "La3": [-3.17, -3.78, 2.66], "La13": [-5.25, 1.92, -0.78], "O39": [4.23, 3.03, -2.34], "O176": [-4.52, 1.13, -3.5], "O76": [-3.97, 3.82, -1.92], "O168": [-4.7, -2.04, 3.24], "O55": [-5.3, 3.52, 0.96], "La12": [4.47, -2.9, 4.29], "O74": [4.35, -0.66, 5.45], "O134": [4.3, -4.99, 2.89], "La34": [-1.9, -3.35, 6.4], "La24": [-3.26, 4.04, 5.91], "O167": [4.05, -3.24, 6.72], "O62": [-3.99, -4.58, 6.08], "La15": [-5.25, -4.32, 8.02]}}, "higher_forms_without_the_electronic_search": {"HSE06": [{"eV_higher": 0.51, "net_spin_moment_mu_B": 0, "new_bonds_angstrom": {"La6–O196": 2.38, "La13–O196": 2.55, "La16–O196": 2.5, "La32–O194": 2.95, "O76–O196": 1.44}, "broken_bonds_angstrom": {"La10–O195": 3.62, "La16–O87": 3.51}}], "r²SCAN": [{"eV_higher": 0.36, "net_spin_moment_mu_B": 0, "new_bonds_angstrom": {"La9–O196": 2.38, "La21–O196": 2.54, "La33–O196": 2.62, "O193–O196": 1.47}}, {"eV_higher": 0.66, "net_spin_moment_mu_B": 0, "new_bonds_angstrom": {"La6–O196": 2.38, "La13–O196": 2.55, "La16–O196": 2.52, "La32–O194": 2.97, "O76–O196": 1.47}, "broken_bonds_angstrom": {"La16–O87": 3.39}}, {"eV_higher": 1.08, "net_spin_moment_mu_B": 2, "new_bonds_angstrom": {"La9–O196": 2.34, "La21–O196": 2.4, "La33–O170": 3.06, "La33–O196": 2.49}}, {"eV_higher": 1.56, "net_spin_moment_mu_B": 0, "new_bonds_angstrom": {"La13–O196": 2.52, "La14–O196": 2.68, "La32–O86": 3.08, "O176–O196": 1.48}}, {"eV_higher": 1.72, "net_spin_moment_mu_B": 0, "new_bonds_angstrom": {"La2–O160": 3.1, "La8–O81": 2.72, "La32–O86": 2.77, "Si108–O196": 1.68, "O188–O196": 1.54}, "broken_bonds_angstrom": {"La8–O168": 3.39, "La8–O195": 3.33, "La20–O73": 3.37}}, {"eV_higher": 1.75, "net_spin_moment_mu_B": 0, "new_bonds_angstrom": {"La8–O81": 2.69, "La17–O89": 2.67, "La32–O86": 2.76, "Si108–O196": 1.67, "O188–O196": 1.54}, "broken_bonds_angstrom": {"La8–O168": 3.28, "La24–O62": 3.31, "La33–O58": 3.25}}, {"eV_higher": 1.87, "net_spin_moment_mu_B": 0, "new_bonds_angstrom": {"La2–O160": 3.02, "La8–O81": 2.88, "La32–O86": 3.0, "La32–O196": 2.7, "Si108–O196": 1.74, "O188–O196": 1.53}, "broken_bonds_angstrom": {"La8–O168": 3.25, "La8–O195": 3.28, "La32–O188": 3.64}}]}}, {"charge": "−1", "formation_energy_eV": {"r²SCAN": 0.66}, "in_HSE06": {"net_spin_moment_mu_B": 1, "atoms": [{"atom": "O196", "bonds_angstrom": {"La21": 2.192, "La9": 2.246, "La33": 2.34}, "bond_angles_degrees": [109.5, 114.4, 122.1], "iao_charge": -0.63}, {"atom": "O73", "bonds_angstrom": {"La11": 2.392, "La23": 2.483, "La33": 2.516, "La20": 3.036}, "bond_angles_degrees": [92.4, 93.1, 95.9, 103.1, 106.5, 148.6], "iao_charge": -0.56, "iao_charge_in_the_clean_stack": -0.68}, {"atom": "O81", "bonds_angstrom": {"La14": 2.329, "La33": 2.52, "La23": 2.534}, "bond_angles_degrees": [104.8, 104.8, 126.9], "iao_charge": -0.62, "iao_charge_in_the_clean_stack": -0.73}, {"atom": "La11", "bonds_angstrom": {"O132": 2.228, "O88": 2.308, "O73": 2.392, "O184": 2.448, "O58": 2.568, "O41": 2.935}, "iao_charge": 1.05, "iao_charge_in_the_clean_stack": 1.02}, {"atom": "O168", "bonds_angstrom": {"La12": 2.309, "La3": 2.53, "La19": 2.636, "La8": 2.831}, "bond_angles_degrees": [77.2, 88.3, 101.2, 103.2, 147.8, 156.5], "iao_charge": -0.78}, {"atom": "La12", "bonds_angstrom": {"O168": 2.309, "O88": 2.387, "O134": 2.414, "O167": 2.425, "O74": 2.578}, "iao_charge": 1.13}, {"atom": "O62", "bonds_angstrom": {"La15": 2.295, "La34": 2.492, "La24": 2.717}, "bond_angles_degrees": [99.7, 105.9, 107.5], "iao_charge": -0.81, "iao_charge_in_the_clean_stack": -0.8}, {"atom": "La33", "bonds_angstrom": {"O196": 2.34, "O128": 2.414, "O75": 2.438, "O73": 2.516, "O81": 2.52, "O193": 2.524, "O170": 2.916, "O58": 2.994}, "iao_charge": 1.09, "iao_charge_in_the_clean_stack": 1.1}], "new_bonds_angstrom": {"La6–O176": 2.9, "La9–O196": 2.25, "La11–O41": 2.93, "La19–O168": 2.64, "La21–O196": 2.19, "La32–O86": 3.09, "La33–O170": 2.92, "La33–O196": 2.34, "La34–O62": 2.49}, "broken_bonds_angstrom": {"La11–O168": 3.55, "La12–O62": 3.16, "La33–O41": 3.26, "La34–O126": 3.29}, "largest_move_of_a_host_atom_angstrom": {"within 5 Å": 0.76, "beyond": 0.75}, "hirshfeld_spins": {"O73": 0.53, "O81": 0.4}, "hyperfine_couplings_MHz": [{"atom": "O73", "isotope": "O-17", "isotropic": -77.3, "principal_values": [-253.7, 10.4, 11.4]}, {"atom": "O81", "isotope": "O-17", "isotropic": -81.3, "principal_values": [-217.5, -14.0, -12.3]}, {"atom": "La14", "isotope": "La-139", "isotropic": 168.8, "principal_values": [147.2, 147.7, 211.5]}, {"atom": "La11", "isotope": "La-139", "isotropic": 63.1, "principal_values": [38.8, 39.2, 111.2]}], "localised_orbitals": [{"eV": 2.79, "spin": "down", "filling": 0.0, "share_on_the_near_atoms": 0.41, "largest_shares": {"O73": 0.47, "O81": 0.35}}], "included_correction_for_periodic_images_eV": 0.03, "near_atoms_angstrom": {"O81": [-0.26, 0.34, -0.4], "O73": [1.18, -0.84, 0.81], "La23": [0.74, 1.47, 1.64], "La33": [1.72, -0.63], "La14": [-1.81, 1.86, -1.23], "La10": [-1.36, -2.55, -1.02], "O41": [2.64, 1.83, 0.3], "O79": [-0.93, 2.9, 1.08], "O178": [-2.37, 1.57], "O196": [0.28, -0.62, -3.47], "O75": [0.84, -2.88, -1.95], "La8": [-3.37, -0.67, 1.23], "O146": [0.56, 0.02, 3.64], "O56": [-3.18, -1.17, -1.47], "O66": [-3.48, 1.53, 0.32], "O193": [1.88, 1.5, -2.99], "La11": [3.48, -0.73, 1.47], "O139": [-0.36, 3.68, -1.57], "La20": [0.28, -2.58, 3.13], "O58": [3.37, -2.68, -0.21], "O128": [4.06, -0.02, -1.68], "O88": [2.87, -2.46, 2.87], "La9": [0.33, 1.26, -4.7], "La21": [0.26, -2.61, -4.4], "O184": [4.13, 1.0, 3.06], "O170": [2.95, -2.22, -3.74], "O132": [5.49, -0.43, 0.57], "La3": [-3.26, -3.72, 2.63], "O168": [-4.76, -1.83, 3.41], "La19": [-4.95, 0.58, 4.47], "O74": [4.33, -0.66, 5.52], "La12": [4.56, -3.0, 4.46], "O134": [4.32, -5.03, 3.18], "La34": [-1.94, -3.37, 6.36], "La24": [-3.34, 3.93, 5.87], "O167": [3.98, -3.23, 6.81], "O62": [-4.15, -4.48, 6.05], "La15": [-5.28, -4.32, 8.04]}}, "higher_forms_without_the_electronic_search": {"HSE06": [{"eV_higher": 0.43, "net_spin_moment_mu_B": 1, "new_bonds_angstrom": {"La2–O160": 3.05, "La6–O196": 2.6, "La8–O81": 2.46, "La9–O188": 2.47, "La14–O188": 2.53, "La17–O89": 2.52, "La18–O55": 2.65, "La19–O168": 2.56, "La21–O51": 2.29, "La31–O79": 3.03, "La32–O86": 2.59, "La32–O194": 2.98, "La33–O51": 2.57, "La34–O62": 2.54, "La35–O178": 2.7, "Si108–O196": 1.65}, "broken_bonds_angstrom": {"La6–O188": 4.24, "La8–O168": 3.33, "La8–O178": 3.68, "La14–O51": 3.66, "La14–O79": 3.79, "La17–O142": 3.4, "La24–O62": 3.43, "La27–O55": 3.73, "La30–O51": 3.2, "La32–O188": 3.59, "La33–O58": 3.93, "O51–Si108": 4.19}}], "r²SCAN": [{"eV_higher": 0.11, "net_spin_moment_mu_B": 1, "new_bonds_angstrom": {"La2–O160": 3.03, "La8–O81": 2.52, "La9–O196": 2.32, "La10–O195": 2.73, "La14–O56": 2.84, "La17–O89": 2.81, "La18–O55": 2.76, "La21–O196": 2.37, "La31–O79": 2.83, "La33–O196": 2.53, "La35–O178": 2.68}, "broken_bonds_angstrom": {"La8–O178": 3.59, "La10–O81": 3.18, "La14–O79": 3.97, "La24–O62": 3.31, "La27–O55": 3.75, "La33–O58": 3.33, "La33–O81": 3.27}}, {"eV_higher": 0.19, "net_spin_moment_mu_B": 1, "new_bonds_angstrom": {"La9–O196": 2.3, "La21–O196": 2.31, "La33–O196": 2.52}, "broken_bonds_angstrom": {"La33–O58": 3.22}}, {"eV_higher": 0.48, "net_spin_moment_mu_B": 1, "new_bonds_angstrom": {"La2–O160": 2.78, "La6–O196": 2.57, "La8–O81": 2.54, "La9–O188": 2.51, "La10–O195": 2.77, "La14–O56": 2.95, "La14–O176": 2.99, "La14–O188": 2.61, "La17–O89": 2.76, "La18–O55": 2.76, "La21–O51": 2.45, "La31–O79": 2.78, "La32–O86": 2.95, "La33–O51": 2.7, "La35–O178": 2.68, "Si108–O196": 1.64}, "broken_bonds_angstrom": {"La6–O188": 4.11, "La8–O178": 3.56, "La10–O81": 3.19, "La14–O51": 3.23, "La14–O79": 4.15, "La21–O169": 3.45, "La24–O62": 3.4, "La27–O55": 3.71, "La33–O58": 3.81, "O51–Si108": 3.99}}, {"eV_higher": 1.41, "net_spin_moment_mu_B": 1, "new_bonds_angstrom": {"La2–O160": 2.79, "La8–O81": 2.53, "La9–O196": 2.72, "La10–O195": 2.8, "La13–O76": 2.5, "La14–O188": 2.61, "La17–O89": 2.78, "La18–O55": 2.72, "La31–O79": 2.87, "La32–O86": 2.9, "La35–O178": 2.69, "Si108–O196": 1.68}, "broken_bonds_angstrom": {"La8–O178": 3.54, "La14–O79": 3.92, "La24–O62": 3.31, "La27–O55": 3.81, "La32–O76": 3.66, "La33–O58": 3.38}}]}}, {"charge": "−2", "formation_energy_eV": {"HSE06": 2.65, "HISS": 3.5, "r²SCAN": 0.93}, "in_HSE06": {"net_spin_moment_mu_B": 0, "atoms": [{"atom": "O196", "bonds_angstrom": {"La21": 2.21, "La9": 2.241, "La33": 2.489}, "bond_angles_degrees": [105.7, 110.2, 120.4], "iao_charge": -0.67}, {"atom": "La8", "bonds_angstrom": {"O132": 2.257, "O153": 2.303, "O66": 2.348, "O81": 2.445, "O56": 2.73, "O195": 2.827}, "iao_charge": 1.02, "iao_charge_in_the_clean_stack": 1.1}, {"atom": "O178", "bonds_angstrom": {"La3": 2.351, "La20": 2.382, "La10": 2.481, "La35": 2.687}, "bond_angles_degrees": [90.2, 102.7, 103.4, 103.7, 108.7, 141.7], "iao_charge": -0.72, "iao_charge_in_the_clean_stack": -0.75}, {"atom": "La10", "bonds_angstrom": {"O87": 2.292, "O86": 2.358, "O56": 2.448, "O178": 2.481, "O75": 2.508, "O195": 2.715}, "iao_charge": 1.09, "iao_charge_in_the_clean_stack": 1.1}, {"atom": "O81", "bonds_angstrom": {"La14": 2.382, "La8": 2.445, "La23": 2.475}, "bond_angles_degrees": [90.3, 119.1, 120.2], "iao_charge_in_the_clean_stack": -0.73}, {"atom": "La14", "bonds_angstrom": {"O139": 2.323, "O66": 2.362, "O81": 2.382, "O51": 2.46, "O76": 2.549, "O56": 3.136}, "iao_charge": 1.15}, {"atom": "O79", "bonds_angstrom": {"La35": 2.306, "La27": 2.347, "La23": 2.399, "La31": 2.873}, "bond_angles_degrees": [96.7, 97.9, 100.6, 107.8, 117.9, 127.7], "iao_charge": -0.71, "iao_charge_in_the_clean_stack": -0.71}, {"atom": "La17", "bonds_angstrom": {"O190": 2.283, "O146": 2.315, "O153": 2.359, "O89": 2.495, "O48": 2.62, "O54": 2.692}, "iao_charge": 1.1, "iao_charge_in_the_clean_stack": 1.1}], "new_bonds_angstrom": {"La2–O160": 3.07, "La6–O176": 2.89, "La8–O81": 2.44, "La9–O196": 2.24, "La17–O89": 2.5, "La18–O55": 2.57, "La19–O168": 2.6, "La21–O196": 2.21, "La31–O79": 2.87, "La32–O86": 2.84, "La33–O196": 2.49, "La34–O62": 2.53, "La35–O178": 2.69}, "broken_bonds_angstrom": {"La8–O178": 3.71, "La10–O81": 3.23, "La14–O79": 3.83, "La17–O142": 3.55, "La21–O83": 3.22, "La24–O62": 3.37, "La27–O55": 3.8, "La30–O176": 3.23, "La31–O45": 3.36, "La33–O58": 3.84, "La33–O81": 3.19}, "largest_move_of_a_host_atom_angstrom": {"within 5 Å": 0.82, "beyond": 1.01}, "included_correction_for_periodic_images_eV": -0.08, "near_atoms_angstrom": {"O81": [-1.05, 0.56, 0.01], "O73": [1.79, -0.59], "La23": [0.69, 1.41, 1.55], "La33": [1.65, -0.28, -1.46], "O41": [2.18, 2.06, -0.15], "La10": [-1.4, -2.48, -1.03], "La8": [-3.2, -0.18, 0.93], "La14": [-2.19, 2.05, -1.46], "O75": [0.96, -2.65, -1.84], "O196": [0.13, -0.54, -3.42], "O178": [-0.98, -3.13, 1.33], "O146": [0.6, -0.19, 3.65], "O56": [-3.16, -0.92, -1.7], "O79": [-0.62, 3.41, 1.76], "O193": [1.83, 1.54, -3.08], "O139": [-0.56, 3.71, -1.45], "La20": [0.54, -2.76, 3.13], "O153": [-2.85, 0.69, 3.03], "O66": [-3.7, 2.04, 0.35], "O51": [-1.95, 1.33, -3.81], "O86": [-1.55, -2.95, -3.33], "O195": [-3.76, -2.87, 0.26], "La27": [-2.87, 3.19, 2.39], "La9": [0.3, 1.24, -4.77], "La21": [0.5, -2.58, -4.2], "La17": [-1.41, 0.02, 4.78], "O89": [-1.67, -2.36, 4.09], "La3": [-3.04, -3.35, 2.43], "O87": [-1.91, -4.72], "O132": [-5.39, -0.2, 0.38], "La35": [-0.41, 5.36, 0.55], "O76": [-3.53, 4.16, -1.95], "La31": [0.39, 4.44, 4.24], "O54": [-0.45, 1.48, 6.83], "O190": [-1.92, -1.19, 6.65], "O48": [-3.34, 1.23, 6.07]}}, "higher_forms_without_the_electronic_search": {"r²SCAN": [{"eV_higher": 0.23, "net_spin_moment_mu_B": 0, "new_bonds_angstrom": {"La8–O81": 2.67, "La9–O196": 2.27, "La21–O196": 2.2, "La32–O86": 2.82, "La33–O196": 2.47}, "broken_bonds_angstrom": {"La8–O168": 3.4, "La19–O177": 3.15, "La33–O58": 3.65}}, {"eV_higher": 2.2, "net_spin_moment_mu_B": 0, "new_bonds_angstrom": {"La2–O160": 2.69, "La8–O81": 2.55, "La9–O196": 2.36, "La10–O195": 2.78, "La13–O76": 2.37, "La14–O188": 2.54, "La17–O89": 2.75, "La18–O55": 2.57, "La31–O79": 2.81, "La32–O86": 2.87, "La32–O194": 2.9, "La35–O178": 2.68, "Si108–O196": 1.6}, "broken_bonds_angstrom": {"La8–O178": 3.59, "La10–O81": 3.15, "La14–O79": 3.81, "La24–O62": 3.31, "La26–O193": 3.36, "La27–O55": 3.9, "La32–O76": 3.92, "La33–O58": 3.48, "La33–O81": 3.18, "Si108–O174": 2.75}}]}}], "to_add_to_HSE06's_formation_energies_eV": {"with O from amorphous La₂O₃ that is in equilibrium with the element La": 5.65}, "agreement_of_the_functionals": {"formation_energies_of_one_sign": "5 of 5"}, "run_times": ["r²SCAN relaxation in our DFT code (195 atoms): 94 s on 16 vCPUs (AMD EPYC).", "search of the defect's forms with the learned potential PET-MAD, 2 runs (196 atoms): 363 to 397 s each on 16 vCPUs (AMD EPYC, Intel Xeon).", "r²SCAN single point with a search for lower states in our DFT code (195 atoms): 114 s on 16 vCPUs (AMD EPYC).", "r²SCAN rough single points on the proposed forms in our DFT code, 6 runs (196 atoms): 131 to 280 s each on 16 vCPUs (AMD EPYC 9755, Intel Xeon 6975P-C, Intel Xeon Platinum 8259CL).", "r²SCAN relaxation in our DFT code, 37 runs (195 to 196 atoms): 13 to 33 s each on one H100.", "relaxations with a learned potential, and not DFT, 8 runs (196 atoms): 9 to 31 s each on one shared H100.", "r²SCAN single point with a search for lower states in our DFT code, 13 runs (196 atoms): 11 to 14 s each on one H100.", "HSE06 relaxation in our DFT code (195 atoms): 438 s on 16 vCPUs (AMD EPYC).", "HSE06 single point with a search for lower states in our DFT code (195 atoms): 28 s on one H200.", "HSE06 relaxation in our DFT code, 19 runs (196 to 391 atoms): 20 to 124 s each on one H100.", "HSE06 single point with a search for lower states in our DFT code, 14 runs (196 atoms): 29 to 55 s each on one H100.", "HISS single point with a search for lower states in our DFT code, 5 runs (196 atoms): 47 to 101 s each on one H100.", "HISS single point with a search for lower states in our DFT code (195 atoms): 43 s on one H200.", "TASK single point with a search for lower states in our DFT code, 5 runs (196 atoms): 13 to 21 s each on one H100.", "TASK single point with a search for lower states in our DFT code (195 atoms): 116 s on 16 vCPUs (AMD EPYC)."]}